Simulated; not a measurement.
{"formula": "ErMoO4Cl", "space_group": "C2/m", "property": "point defect", "of": {"defect": "Zr on Er's site"}, "method": {"name": "r²SCAN supercell at one k-point, searched from several starting structures in PBEsol, corrected for its size, and set against HSE06's band edges", "program": "VASP 6.6.1, with our DFT code for the band edges and the permittivity, and pydefect 0.10.1 for the correction"}, "notes": ["Charges from +1 to −1 were calculated, in a supercell of 56 atoms whose images lie 9.9 Å apart. There, at one mean-value k-point, away from Γ, VASP relaxed eleven defect structures with PBEsol, and then, with r²SCAN, the best at each charge that the defect held. A relaxation stops, often at its first step in the second functional, once it is predicted to gain under 4 meV more in the first or 8 meV in the second, and that gain is counted. One that runs out of steps may have up to 50 meV left. The size correction (after Kumagai and Oba) uses a static permittivity of 8.2 to 10.2 by axis.", "Aligned by the mean electrostatic potential, HSE06's valence-band top lies 0.51 eV below r²SCAN's, and its conduction-band bottom 0.34 eV above r²SCAN's, whose gap is 2.91 eV with the supercell's settings. The 4f electrons of Er are held in the core, so any band edge, level or trapping that they would bring is left out. Unless it is said below, a deep level stays put while those edges move, so its depth changes by that edge's shift.", "Only the nearest neighbours are listed, so longer bonds may be left out. In such a compound of Mo, HSE06's gap may be too wide as well as too narrow, and the levels' depths err with it. The edges' error also passes into the formation energies of charged states, and of those with a shallow or localised carrier.", "The remaining notes are on the crystal's structure and ground state.", "Er is calculated as trivalent, with its 4f electrons held in the core, so their moment and levels are left out. Its PAW file is pslibrary's, regenerated with an added f projector that was set by agreement with VASP.", "The gap in r²SCAN is usually too narrow, but the 4f levels that are left out, above all Pr's and Tb's, can really lie inside a wide gap, and make the real one narrower still."], "caution": "Some of these results are doubtful; see the notes after them.", "structure": {"cell": {"a": 10.157, "b": 7.162, "c": 6.785, "beta": 107.41}, "sites": [["Er", "4i", 0.2229, 0, 0.1105], ["Mo", "4i", 0.3626, 0, 0.7314], ["O", "4i", 0.2954, 0, 0.4636], ["O", "4i", 0.4569, 0, 0.1989], ["O", "8j", 0.2006, 0.309, 0.1534], ["Cl", "4i", 0.0093, 0, 0.7645]], "relaxed_in": "r²SCAN", "starting_structure": "a calculated one from the Materials Project"}, "values": {"host_band_gap_eV": 3.76, "stable_charges": [1, 0], "further_charges_may_be_stable": true, "transition_levels": [{"charges": "+1/0", "above_valence_band_eV": 2.33, "below_conduction_band_eV": 1.43, "kind": "electron localised at the defect"}], "formation_energy_with_fermi_level_at_valence_band_top_eV": {"+1": -1.62, "0": 0.71}, "formation_energy_with_fermi_level_in_mid_gap_eV": 0.26, "growth_for_these_energies": {"favours_the_defect": "most", "chemical_potentials_from_elements_at_0_K_eV": {"Zr": -6.98, "Er": -7.5}, "in_equilibrium_with": ["Cl₂ gas at 1000 K and 1 bar", "solid MoO₂ from the Materials Project", "solid ZrO₂ from the Materials Project"]}, "unpaired_electrons_outside_4f_shells": {"+1": 0, "0": 1}, "capture_of_a_carrier": {"charge_before": 0, "captures": "hole", "zero_phonon_line_eV": 2.33, "relaxation_energy_eV": 1.21, "mean_phonon_energy_meV": 66, "huang_rhys_factor": 18.4, "classical_barrier_to_nonradiative_capture_eV": 0.26, "emission_peak_if_radiative_eV": 1.12, "emission_width_at_300_K_eV": 0.72}}, "ground_state": {"method": "r²SCAN", "program": "our DFT code", "energy_above_hull_meV_per_atom": 0, "magnetic_order_without_4f_moments": "none"}, "notes_on_the_results": {"notes": ["At the level (+1/0) the electron is localised on a single Mo (one with 4 O neighbours). Its energy is taken from the orbital that it fills, in the distorted cell with that orbital empty, since r²SCAN would spread it out, and moves with the conduction-band bottom from r²SCAN to HSE06. It isn't known whether the defect can turn negative, since no starting structure put a second electron into the first one's distortion.", "At a charge of +1, it has 6 O at 2.13 to 2.50 Å and 2 Cl at 2.56 to 2.67 Å, where Er had 6 O at 2.25 to 2.55 Å and 2 Cl at 2.68 to 2.74 Å. At a charge of 0 the defect has the localised electron. 71% of its orbital is on one Mo, with 13% in all on two O nearby. The Mo's 4 bonds to O, of 1.73 to 1.79 Å, lengthen by between 0.02 and 0.11 Å.", "At a charge of 0 the defect can capture a hole from the valence-band top, which frees 2.33 eV. The atoms then move, by 3.0 amu^½ Å in mass-weighted distance, and give 1.21 eV to phonons, so the emission peaks at 1.12 eV. Of that relaxation, 0.30 eV is the correction for the cell's size, mostly for the ions' polarisation beyond it. The motion and its forces are only those within the cell. By the forces that set off that motion, the phonons' mean energy is 66 meV, and so the Huang–Rhys factor is 18. That makes the band 0.66 eV wide at half its height in the cold, and 0.72 eV at 300 K. The two states' parabolas cross 0.26 eV up, which is the classical barrier to capture without light. Any error in HSE06's gap passes into these energies. Stiff modes rule the phonons' mean energy, so the Huang–Rhys factor is a lower bound. The hole is taken from its band's edge, though by this method it first traps itself in this crystal, by 0.87 eV, which would lower the zero-phonon line by as much. In our tests in GaN, this method's emission peaks were 0.15 to 0.9 eV too low.", "Where Zr has a partly filled d or f shell, its levels are less sure, since r²SCAN misplaces such a shell. At a charge of −1 the extra electrons spread widely from each of the search's usual starting structures that settled in PBEsol, whose conduction band lies too low. So four distorted starting structures were relaxed again at a k-point where that band lies 0.18 eV higher. None gave a settled structure with those electrons localised in the gap. A DX centre isn't ruled out.", "By this method an electron also traps itself in the perfect crystal, by 0.76 eV, so no more than the rest of its depth binds it to the defect.", "Cl₂ and O₂ are taken as no richer than at 1000 K and 1 bar, and all else is at 0 K. With the Fermi level less than 1.62 eV above the valence-band top its energy is below zero, so it would form until it had pushed the Fermi level back."], "on_the_method": {"known_error": "Twenty donors' levels were 0.15 eV from measured ones on average, but the seven deeper than 0.1 eV were 0.4 off and the worst 1.4; formation energies were 0.5 eV off for Schottky and Frenkel pairs, nearly all in halides, and a like calculation of neutral oxygen vacancies was 0.8 eV off."}}, "run_times": {"this_property": ["Our DFT code, r²SCAN single point (14 atoms, 48 k-points): 9 s on 4 vCPUs (AMD EPYC).", "Our DFT code, HSE06 single point with band energies (14 atoms, 48 k-points, bands at 5 k-points): 2.3 min on 16 vCPUs (AMD EPYC).", "Our DFT code, r²SCAN single point with band energies (14 atoms, 84 k-points, bands at 4 k-points): 12 s on 4 vCPUs (AMD EPYC).", "Our DFT code, r²SCAN DFPT Γ-point phonons, permittivity and Born charges with their ground state (14 atoms, 48 k-points): 4.8 min on 16 vCPUs (AMD EPYC).", "pydefect, finite-size charge corrections, 20 runs: 2 to 5 s each on 4 vCPUs, summing to 53 s.", "Its runs, timed or not, include those on the perfect crystal, and any on an element, but not those behind its hull of competing phases."]}}